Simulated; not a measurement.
{"step": "CH3NH2* → CH3NH* + H*", "face": "Ni₂Al₃(10-11)", "about": "Part of a network of reactions for the thermal atomic layer deposition of Ni2Al3 on itself. The slab was cut from the crystal at rev-vdW-DF2's lattice (a = 4.023, c = 4.895 Å), and is 8.5 Å thick, with its lowest 56% of atoms held and Al outermost. In rev-vdW-DF2 it had the lowest surface energy of 27 endings of 9 low-index faces that aren't polar, each in its smallest cell, at chemical potentials midway between those of the film's equilibria with its two neighbouring solids. In rev-vdW-DF2's tests of this slab with Cl, CO and an adatom, a finer k-mesh than the energies' moved an energy of adsorption by up to 0.01 eV (0.9%), a wider cell (where the site was the same) by 0.01 eV (0.9%), and more held layers by 0.04 eV (2.9%), where the percentages are of those energies' mean size.", "method": "Plane-wave PAW DFT in our DFT code. rev-vdW-DF2 made the structures and vibrations, from starts that learned potentials proposed, and r²SCAN+rVV10, optB88-vdW and RPBE are single points on those structures. optB88-vdW is close kin to rev-vdW-DF2, so their agreement shows little, and RPBE has no dispersion, so it binds large fragments too weakly. A star marks what is adsorbed. Each fragment is alone in its cell on a clean face, where a film that grows is crowded and rough. Energies are electronic, with no zero-point energy unless they say so. The slab is Al60Ni30, with its lowest 50 atoms held, in a cell of 1.21 nm² by 25 Å, with a dipole correction. Its k-mesh is 2×2 shifted for structures and 3×3 for energies, which are extrapolated from a Gaussian smearing of 0.2 eV. Each energy had a search for lower electronic states. rev-vdW-DF2's also tested for a magnet, and the other methods have spin only where it found one. Wavenumbers are with the slab held still, so by the reduced mass the stretch of a bond to one of its atoms is too low, by up to about half where that atom is much the lighter. Reactants and products are each at their lowest found, and apart, from runs that aren't among those timed here. Free molecules and solids were relaxed in rev-vdW-DF2 too, in cells and meshes of their own, and each method has one cutoff for them and the slab. Atoms count as bonded within 1.22 times the sum of their covalent radii plus 0.1 Å, and hollows of different stacking aren't told apart.", "search": "The learned potential PET-MAD began 18 scans and 40 guesses with the bonds half made, and refined the lowest, which it also tried at 24 other places. Another learned potential climbed from 32 copies of the lowest tops. DFT tried 4 of the lowest paths, and a lower one may exist. Moves between sites and conformers are taken to be faster than the step. One calculator jumped between all these structures, which is the likely cause of any warning on its trajectory's energy.", "known_errors": ["Against 15 barriers of small molecules on Ru, Rh, Ir and NiAl, derived from measurements (three are those of functionals that match molecular beams, one of them RPBE), the mean absolute error was 0.41 eV (46% of the mean size) in rev-vdW-DF2, 0.50 (55%) in r²SCAN+rVV10, 0.35 (39%) in optB88-vdW and 0.16 (18%) in RPBE. On average rev-vdW-DF2 put the 7 from the gas 0.56 eV (77%) too low, the 5 splittings on the surface 0.29 eV (31%) too low and the 3 recombinations 0.28 eV (22%) too high. In rev-vdW-DF2, 29 differences between them of over 0.2 eV (0.87 on average) were 58% off, and 86% had the right sign. So rev-vdW-DF2 missed our pass mark (0.2 eV and 25%, with differences under 50% off and 85% right in sign). RPBE met it. Trends between faces are barely tested. No measured case had a halogen, a precursor or a large ligand, or was on Mo or a silicide.", "A random 162 steps were searched again on PET-MAD alone, about three times as hard and from another seed. In rev-vdW-DF2 its top was over 0.1 eV lower (about 14% of a typical barrier) in 24, and that much higher in 11. Only 10 of the lower ones were converged saddles that lead to the products, and those were at most 0.5 eV lower.", "As a test of the program alone, VASP made r²SCAN+rVV10 single points on the same structures for 1099 steps of smaller fragments without spin. Its barriers differed from our DFT code's by a mean 0.004 eV (0.6% of their mean size), and by at most 0.03."], "outcome": "The top is a saddle that was converged on DFT's forces, with a negative curvature along its mode. DFT relaxations from its two sides gave the structures before and after it. Those could stop at 0.05 eV/Å, so either may be a shelf and no true minimum.", "top_above_the_reactants_eV": {"rev-vdW-DF2": 0.81, "r²SCAN+rVV10": 0.93, "optB88-vdW": 0.77, "RPBE": 0.89, "range": "0.16 eV, 19% of their mean size (0.16 eV without RPBE)"}, "top_above_the_free_molecule_eV": {"rev-vdW-DF2": -0.5, "r²SCAN+rVV10": -0.49, "optB88-vdW": -0.55, "RPBE": 0.09, "range": "0.64 eV, 157% of their mean size (0.06 eV without RPBE)", "signs": "differ, but only by RPBE's"}, "reaction_energy_eV": {"rev-vdW-DF2": -0.86, "r²SCAN+rVV10": -0.89, "optB88-vdW": -0.95, "RPBE": -0.8, "range": "0.15 eV, 17% of their mean size (0.09 eV without RPBE)", "signs": "agree"}, "rates": {"about": "By transition-state theory, at kT/h over the highest in free energy of the top and the two sides, with no tunnelling, diffusion or count of equivalent paths. Where two fragments meet, a constant is per site, and is to be multiplied by both coverages. The adsorbate's atoms vibrate harmonically on a rigid slab, with imaginary modes and those under 50 cm⁻¹ raised to that, which understates the entropy of what is loosely bound.", "°C": [200, 300, 400], "forward": {"rev-vdW-DF2_zero_point_change_to_the_top_eV": -0.24, "rev-vdW-DF2_prefactor_over_the_top_at_300_°C_per_s": "3.9e+12", "log10_rate_constant_per_s": {"rev-vdW-DF2": [6.4, 7.5, 8.4], "r²SCAN+rVV10": [5.2, 6.5, 7.5], "optB88-vdW": [6.8, 7.9, 8.6], "RPBE": [5.5, 6.8, 7.7], "range": [1.6, 1.4, 1.1], "range_without_RPBE": [1.6, 1.4, 1.1]}}, "backward": {"rev-vdW-DF2_zero_point_change_to_the_top_eV": -0.07, "rev-vdW-DF2_prefactor_over_the_top_at_300_°C_per_s": "2.1e+13", "log10_rate_constant_per_s": {"rev-vdW-DF2": [-3.8, -0.8, 1.4], "r²SCAN+rVV10": [-5.3, -2.0, 0.3], "optB88-vdW": [-4.4, -1.3, 0.9], "RPBE": [-4.0, -1.0, 1.2], "range": [1.5, 1.2, 1.1], "range_without_RPBE": [1.5, 1.2, 1.1]}}, "from_the_gas": {"about": "Of an ideal gas that is trapped at every collision, and then either leaves or takes this step, on 15 sites a nm².", "collisions_per_site_and_s_at_10_Pa": [14000.0, 13000.0, 12000.0], "log10_chance_per_collision": {"rev-vdW-DF2": [0.0, 0.0, 0.0], "r²SCAN+rVV10": [0.0, 0.0, 0.0], "optB88-vdW": [0.0, 0.0, 0.0], "RPBE": [-3.3, -3.3, -3.3], "range": [3.3, 3.3, 3.3], "range_without_RPBE": [0.0, 0.0, 0.0]}}}, "in_rev-vdW-DF2": {"apart": {"CH3NH2*": "N to 1 Al", "CH3NH*": "N to 2 Al", "H*": "H to 1 Al"}, "along_the_path": {"before": {"eV_against_the_top_on_the_structures_mesh": -0.84, "parting_N5–H6_Å": 1.03, "bonded": "N to 1 Al"}, "top": {"eV_against_the_top_on_the_structures_mesh": 0.0, "parting_N5–H6_Å": 1.51, "bonded": "N to 1 Al; H to 1 Al"}, "after": {"eV_against_the_top_on_the_structures_mesh": -0.82, "parting_N5–H6_Å": 2.99, "bonded": "N to 1 Al; H to 1 Al"}}, "at_the_top": {"bonds_to_the_slab_Å": {"N5–Al(s)": [1.92], "H6–Al(s)": [1.82]}, "own_bonds_Å": {"C1–H2": 1.1, "C1–H3": 1.11, "C1–H4": 1.11, "C1–N5": 1.46, "N5–H7": 1.02}, "bader_charge_e": -0.9, "bader_charges_e": {"C1": 0.32, "H2": 0.01, "H3": -0.0, "H4": -0.01, "N5": -1.26, "H6": -0.31, "H7": 0.35}, "work_function_eV": {"clean": 3.87, "with_it": 3.64}, "largest_move_of_a_slab_atom_Å": 0.34, "wavenumbers_cm-1": "1215i 92 100 121 220 236 443 550 882 1035 1043 1085 1120 1289 1396 1429 1433 2857 2895 2995 3412", "structure_Å": "C1 0.00 0.00 2.88; H2 0.01 -0.23 3.95; H3 0.71 0.83 2.71; H4 -1.01 0.36 2.61; N5 0.40 -1.15 2.07; H6 1.85 -0.91 1.74; H7 0.42 -2.02 2.62; Al(s) -0.02 -1.38 0.21; Al(s) 2.86 -0.61 0.25"}}, "notes": ["No barrier was sought between the gas and its adsorbed state."], "run_times": ["a search for a fragment's poses with the learned potential PET-MAD (97 atoms): 184 s on 16 vCPUs (AMD EPYC).", "a search for a step's saddles with the learned potential PET-MAD (97 atoms): 1,579 s on 16 vCPUs (AMD EPYC).", "rev-vdW-DF2 search for a saddle and its ends in our DFT code, with the learned potential PET-MAD choosing the steps, 2 runs (97 atoms): 1,254 to 1,676 s each on 16 vCPUs (AMD EPYC, Intel Xeon).", "rev-vdW-DF2 relaxation of a slab in our DFT code (90 atoms): 31 s on 16 vCPUs (AMD EPYC).", "rev-vdW-DF2 single point on a slab in our DFT code, with a search for lower electronic states, 3 runs (90 to 97 atoms): 43 to 650 s each on 16 vCPUs (Intel Xeon).", "r²SCAN+rVV10 single point on a slab in our DFT code, with a search for lower electronic states, 2 runs (90 to 97 atoms): 135 to 195 s each on 16 vCPUs (AMD EPYC, Intel Xeon).", "optB88-vdW single point on a slab in our DFT code, with a search for lower electronic states, 2 runs (90 to 97 atoms): 32 to 57 s each on 16 vCPUs (AMD EPYC).", "RPBE single point on a slab in our DFT code, with a search for lower electronic states, 2 runs (90 to 97 atoms): 42 to 121 s each on 16 vCPUs (AMD EPYC, Intel Xeon).", "searches for saddles and their ends with a learned potential, and not DFT (97 atoms): 7 s on one shared H100.", "rev-vdW-DF2 force constants of an adsorbate by finite differences in our DFT code, 2 runs (97 atoms): 477 to 541 s each on 16 vCPUs (AMD EPYC)."]}